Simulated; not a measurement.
{"formula": "Ce3SiCl3", "space_group": "Pm-3m", "property": "band gap", "method": {"name": "HSE06, without phonons or spin–orbit coupling", "program": "dft", "known_error": "In our tests HSE06 left no gap in two magnets that are measured to have one of about 1 eV or more."}, "notes": ["The calculation keeps the crystal's symmetry, so it could miss a gap that needs orbitals or charges to order, or atoms to pair.", "The remaining notes are on the crystal's structure and ground state.", "r²SCAN leaves the 4f electron of trivalent Ce at the Fermi level, which can make an insulator a metal. A partly filled 4f shell has several states in r²SCAN, and a calculation can end in one that is up to 0.1 eV per atom above the lowest.", "Without a U, r²SCAN+rVV10 can turn an insulating oxide or halide with moments into a metal.", "r²SCAN+rVV10 can give a metal moments that are too large, or that the real one lacks, and can choose the wrong order."], "caution": "Some of these results are doubtful; see the notes after them.", "structure": {"cell": {"a": 5.843}, "sites": [["Ce", "3c", 0, 0.5, 0.5], ["Si", "1b", 0.5, 0.5, 0.5], ["Cl", "3d", 0.5, 0, 0]], "relaxed_in": "r²SCAN+rVV10", "starting_structure": "a calculated one from the Alexandria database"}, "values": {"band_gap_eV": 0.0}, "ground_state": {"method": "r²SCAN+rVV10", "program": "dft", "energy_above_hull_meV_per_atom": 17, "band_gap_eV": 0.0, "magnetic_order": "antiferromagnetic"}, "notes_on_the_results": {"notes": ["HSE06's state is the lower of two that were found with the d or f orbitals filled differently, by 4 meV per atom.", "The remaining notes are on the crystal's structure and ground state.", "The crystal lies 17 meV per atom above another structure of this formula, one built by analogy with a form of La₃SiCl₃, in space group I4_132."]}, "run_times": {"this_property": ["HSE06 single point with band energies (14 atoms, 4×4×4 k-mesh, bands at 3 k-points, spin-polarised): 90 min on 16 vCPUs (Intel Xeon).", "HSE06 single point with band energies (14 atoms, 4×4×4 k-mesh, bands at 3 k-points, spin-polarised): 87 min on 32 vCPUs (Intel Xeon).", "PBEsol+U single point, with its SCF unconverged, 2 runs (14 atoms, 2×2×2 k-mesh, spin-polarised): 3.6 to 5.6 min each on 4 vCPUs (Intel Xeon).", "PBEsol+U single point, 2 runs (14 atoms, 2×2×2 k-mesh, spin-polarised): 97 s to 7.7 min each on 4 vCPUs (Intel Xeon).", "PBEsol+U search for the lowest filling of the orbitals (14 atoms, 2×2×2 k-mesh, spin-polarised, light settings): 7.4 min on 4 vCPUs (Intel Xeon).", "Together these used 72 vCPU-hours."]}}